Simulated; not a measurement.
{"formula": "Ba4YMn3O12", "space_group": "R-3m", "property": "surface energy and work function", "of": {"face": "(1 0 -1 1)", "terminations": ["Ba, with O at 0.17 Å, 2 O at 0.46 Å, Ba at 0.73 Å, O at 0.88 Å and 2 O at 1.30 Å beneath it as cut", "Y, with Ba at 0.66 Å beneath it as cut"]}, "method": {"name": "r²SCAN on a slab", "program": "dft", "known_error": "In our r²SCAN tests on four faces of Fe and Ni, work functions were 0.25 to 1.0 eV too low, and Fe's mean surface energy matched measurement; other magnets' are untested."}, "notes": ["The slab was started in the crystal's magnetic order, and no other was tried at the face.", "The surface stress is rough: in our test on one face of a metal, it went from 0.8 to 1.9 N/m with the mesh and the thickness.", "The moments are sizes, for each element's outermost atoms, however deep those lie. Each is within a sphere whose radius is about 0.4 of its atom's shortest bond, so a change in that bond at the face changes the value by that alone.", "The cut breaks 25.2 Ba–O (2.82 to 3.03 Å) and 5.4 Y–O (2.20 to 2.21 Å) bonds per nm², for the two new faces together.", "The slab's two sides differ, so its energy and stress are their means, and any pair of numbers is in the order of the terminations.", "The slab's atoms weren't shaken in DFT, so any distortion that orders the orbitals at the face may have been missed. In our tests with a U on six faces whose ions have a choice of orbitals, shaking lowered two surface energies, by 12 and 23%.", "The slab is bare and stoichiometric. A learned potential (PET-OMat) chose its cut and starting positions, from which r²SCAN relaxed it, with its middle held. A reconstruction may have been missed, and no other thickness was tried.", "The remaining notes are on the crystal's structure and ground state.", "Without a U, r²SCAN can turn an insulating oxide or halide with moments into a metal.", "r²SCAN can give a metal moments that are too large, or that the real one lacks, and can choose the wrong order."], "caution": "Some of these results are doubtful; see the notes after them.", "values": {"mean_surface_energy_J_per_m2": 1.12, "work_function_eV": [4.0, 1.63], "mean_tensile_surface_stress_averaged_over_directions_N_per_m": 1.0, "outer_atoms_move_out_from_slab_middle_A": [{"Ba": -0.29}, {"Y": -0.12}], "moment_within_spheres_of_topmost_atoms_μB": [{"Mn": 1.08}, {"Mn": 2.45}], "their_moment_within_spheres_in_the_crystal_μB": [{"Mn": 2.14}, {"Mn": 2.14}]}, "structure": {"cell": {"a": 5.798, "c": 28.384}, "sites": [["Ba", "6c", 0, 0, 0.1311], ["Ba", "6c", 0, 0, 0.2825], ["Y", "3a", 0, 0, 0], ["Mn", "3b", 0, 0, 0.5], ["Mn", "6c", 0, 0, 0.4112], ["O", "18h", 0.1461, 0.8539, 0.4579], ["O", "18h", 0.154, 0.846, 0.6218]], "relaxed_in": "r²SCAN", "starting_structure": "a guess, made by putting other elements into another crystal's structure, and relaxing or resizing it with learned potentials", "slab": {"atoms": 120, "thickness_A": 14.9, "surface_cell": {"a": 10.01, "b": 11.59, "gamma": 106.4}}}, "ground_state": {"method": "r²SCAN", "program": "dft", "energy_above_hull_meV_per_atom": 21, "magnetic_order": "antiferromagnetic", "kind_of_order_is_decided_in_this_method": false}, "notes_on_the_results": {"notes": ["The slab has a gap of 0.11 eV, at whose middle the Fermi level is taken.", "In r²SCAN+U (U = 1.7 eV on Mn) the crystal is a metal. Here it's relaxed and cut without the U, which our slabs keep only for closed shells, or for magnets with a clear gap. The slab's d or f electrons may still have settled in other orbitals than the crystal's, which isn't checked directly.", "Another cut of this face gives 1.09 J/m².", "The remaining notes are on the crystal's structure and ground state.", "The magnetic order is undecided, since the lowest states are too close to rank with confidence.", "In its magnetic order, a distortion strains the crystal by up to 0.5% and shifts atoms by up to 0.05 Å, which is averaged out in the structure that is given.", "The ground state's Fermi level lies about 0.1 eV below a gap of about 2.2 eV, with 2 holes between them for every 40 atoms. A functional without exact exchange, or a high symmetry, can spread out a carrier that the real crystal traps."]}, "run_times": {"this_property": ["The learned potential PET-OMat, first guess at the structure, which DFT may not use (40 atoms): 14 s on 4 vCPUs (Intel Xeon).", "The learned potential PET-OMat, screening and relaxations of candidate slabs, 6 runs: from 12 s (at most 96 atoms) to 7.8 min (at most 166 atoms, 7 faces) on 16 vCPUs, summing to 20 min.", "r²SCAN relaxation in a fixed cell, 3 runs (spin-polarised, cell with vacuum): from 14 min (80 atoms, 28 k-points, 8 steps) to 27 min (120 atoms, 16 k-points, 11 steps) on 16 vCPUs (Intel Xeon), summing to 56 min.", "r²SCAN relaxation in a fixed cell (120 atoms, 16 k-points, spin-polarised, cell with vacuum, 10 steps): 19 min on 32 vCPUs (Intel Xeon).", "r²SCAN single point, 7 runs (spin-polarised): from 2.2 min (40 atoms, 420 k-points) to 27 min (120 atoms, 30 k-points, cell with vacuum) on 16 vCPUs, summing to 80 min.", "r²SCAN single point with band energies, 2 runs (120 atoms, 30 k-points, bands at 14 k-points, spin-polarised, cell with vacuum): 14 to 32 min each on 16 vCPUs (Intel Xeon).", "Together these used 64 vCPU-hours.", "These runs were for 4 cuts of its faces together."]}}